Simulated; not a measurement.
{"formula": "C8H11N5O3", "space_group": "P-1", "property": "spin–orbit splittings at the band edges", "method": {"name": "r²SCAN with spin–orbit coupling", "program": "dft", "known_error": "In our tests on 11 semiconductors with no atom heavier than tellurium, r²SCAN's split-off energies were typically 5% under the measured ones (in Carrier and Wei, arXiv:cond-mat/0403409), while its gaps are usually too narrow, and its spin splittings have had only one test against measurement (Sakano et al., arXiv:1205.3005)."}, "notes": ["The bands, and so the gap, were made self-consistent with spin–orbit coupling, with no atom moved.", "The crystal has an inversion, which with time reversal keeps every level twofold, so no band's spins are split.", "Coordinates of k are in the reciprocal axes of the conventional cell.", "The remaining notes are on the crystal's structure and ground state.", "In a crystal of molecules, the gap in r²SCAN+rVV10 was typically 35 to 45% narrower than by G₀W₀ in our tests."], "structure": {"cell": {"a": 8.049, "b": 8.311, "c": 8.656, "alpha": 72.54, "beta": 62.17, "gamma": 64.57}, "sites": [["C", "2i", 0.0394, 0.1838, 0.1714], ["C", "2i", 0.0534, 0.7184, 0.949], ["C", "2i", 0.0526, 0.1951, 0.4452], ["C", "2i", 0.1493, 0.6093, 0.1674], ["C", "2i", 0.1963, 0.5613, 0.6492], ["C", "2i", 0.2063, 0.555, 0.92], ["C", "2i", 0.4156, 0.8765, 0.7114], ["C", "2i", 0.436, 0.2998, 0.7539], ["H", "2i", 0.0511, 0.8437, 0.4262], ["H", "2i", 0.0949, 0.1441, 0.8174], ["H", "2i", 0.1023, 0.2923, 0.4572], ["H", "2i", 0.1566, 0.5956, 0.2926], ["H", "2i", 0.1804, 0.0773, 0.3964], ["H", "2i", 0.3348, 0.9173, 0.9617], ["H", "2i", 0.3901, 0.2073, 0.8718], ["H", "2i", 0.457, 0.2521, 0.64], ["H", "2i", 0.4252, 0.6907, 0.2639], ["H", "2i", 0.4533, 0.2727, 0.1138], ["H", "2i", 0.4691, 0.2167, 0.3852], ["O", "2i", 0.1782, 0.0383, 0.1549], ["O", "2i", 0.2516, 0.4947, 0.5169], ["O", "2i", 0.2794, 1.0043, 0.675], ["N", "2i", 0.0196, 0.7508, 0.1099], ["N", "2i", 0.0426, 0.7269, 0.6813], ["N", "2i", 0.2662, 0.4862, 0.0555], ["N", "2i", 0.2798, 0.4765, 0.7728], ["N", "2i", 0.4364, 0.8403, 0.8621]], "relaxed_in": "r²SCAN+rVV10", "starting_structure": "a measured one from the Crystallography Open Database"}, "values": {"r²SCAN_gap_without_the_coupling_eV": 3.43, "r²SCAN_gap_with_the_coupling_eV": 3.43, "valence_top_at": "zone-boundary point k = (0.5, 0, 0)", "conduction_bottom_at": "Γ", "valence_spin_splitting_meV": 0, "valence_spin_splitting_coefficient_α_eV_Å": 0, "conduction_spin_splitting_meV": 0, "conduction_spin_splitting_coefficient_α_eV_Å": 0}, "ground_state": {"method": "r²SCAN+rVV10", "program": "dft", "energy_above_hull_meV_per_atom": 142, "magnetic_order": "none"}, "notes_on_the_results": {"notes": ["Without the coupling, neither edge is a threefold level that lies clear of the other bands, so no split-off energy is given."]}, "run_times": {"this_property": ["r²SCAN single point, 2 runs (54 atoms): 8 s (3×3×3 k-mesh) and 19 s (120 k-points) on 16 vCPUs (AMD EPYC).", "r²SCAN single point with band energies, 2 runs (54 atoms, 3×3×3 k-mesh): 10 s (bands at 29 k-points) and 23 s (bands at 120 k-points) on 16 vCPUs.", "r²SCAN+SOC single point with band energies (54 atoms, 3×3×3 k-mesh, with a search for the band edges over many further k-points): 31 s on 16 vCPUs (AMD EPYC).", "Together these used 24 vCPU-minutes."]}}